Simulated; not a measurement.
{"formula": "YAu2Si", "space_group": "Pnma", "property": "Mössbauer parameters", "of": {"nucleus": "197Au"}, "method": {"name": "r²SCAN", "program": "dft", "known_error": "Those of linear gold(I) were 11 to 38% too small, and those of square-planar gold(III) up to 1.9 mm/s off, most of all where the measured one is near zero."}, "notes": ["Spin–orbit coupling is left out, which can move the gradients at and beside Au. In our tests it moved some heavy elements' by next to nothing, and Bi's in Bi₂Se₃ by over half.", "Where the asymmetry is near 1, the signs and Vzz's axis say little.", "The line was fitted to shifts from −1.47 to +2.45 mm/s, so one outside that range may be further off."], "caution": "The crystal's structure or ground state is in some doubt; see the notes after the results.", "structure": {"cell": {"a": 6.782, "b": 4.393, "c": 10.214}, "sites": [["Y", "4c", 0.2352, 0.25, 0.1616], ["Au", "4c", 0.3041, 0.25, 0.4561], ["Au", "4c", 0.4585, 0.25, 0.877], ["Si", "4c", 0.0807, 0.25, 0.855]], "relaxed_in": "r²SCAN", "starting_structure": "a guess, made by putting other elements into another crystal's structure, and relaxing or resizing it with learned potentials"}, "values": {"sites": {"Au1": {"isomer_shift_mm_per_s": null, "quadrupole_splitting_mm_per_s": 1.4, "Vzz_1e21_V_per_m2": 13.0, "asymmetry": 0.3, "Vzz_axis": "at 82° to its shortest bond (to Si)"}, "Au2": {"isomer_shift_mm_per_s": null, "quadrupole_splitting_mm_per_s": 1.84, "Vzz_1e21_V_per_m2": 15.7, "asymmetry": 0.81, "Vzz_axis": "along b"}}}, "ground_state": {"method": "r²SCAN", "program": "dft", "energy_above_hull_meV_per_atom": 0, "magnetic_order": "none"}, "notes_on_the_results": {"notes": ["The parameters are for atoms at rest. Velocities are for the γ ray of 77.3 keV. The splitting has the sign of eQVzz, for the ground level's tabulated quadrupole moment Q of +547 mb (Stone, IAEA, INDC(NDS)-0833, 2021). A site's number counts its element's sites in the structure's order.", "At Au1 the isomer shift comes out as +3.32 mm/s.", "At Au2 the isomer shift comes out as +2.88 mm/s.", "By Löwdin's projections in the DFT code, Au1's d orbitals hold 9.56 electrons, and dxy + dx²−y² − (dxz + dyz)/2 − dz² is −0.04, with z along the axis of Vzz; Au2's d orbitals hold 9.59 electrons, and dxy + dx²−y² − (dxz + dyz)/2 − dz² is −0.04, with z along the axis of Vzz. These counts move charge from anions to cations, so they compare only between sites with like neighbours, and to about 0.03 electron. A positive imbalance makes Vzz more positive, but uneven p orbitals, which aren't counted, often outweigh it.", "The isomer shift is against a source in Pt, from the density at the nucleus by a straight line that is fitted to the measured shifts of 12 sites. It misses those by nearly a fifth of their range, so the shift isn't given as a value.", "The remaining notes are on the crystal's structure and ground state.", "Learned potentials relaxed some other structures of this formula and put them higher, and DFT didn't calculate them, so one may still be lower."]}, "run_times": {"this_property": ["r²SCAN single point with electric field gradients (16 atoms, 616 k-points): 2.8 min on 4 vCPUs (Intel Xeon).", "r²SCAN single point with electric field gradients on a coarser k-mesh as a check (16 atoms, 288 k-points): 86 s on 4 vCPUs (Intel Xeon).", "r²SCAN single point (16 atoms, 288 k-points): 31 s on 16 vCPUs (Intel Xeon).", "Together these used 25 vCPU-minutes."]}}